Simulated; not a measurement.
{"formula": "Sr3Cr(BO3)3", "space_group": "R-3", "property": "magnetic ground state among collinear orders", "method": {"name": "r²SCAN+U (U = 1 eV on Cr)", "program": "dft", "known_error": "On oxides and halides with a U in our tests, it told rightly whether a magnet has a net moment or is an antiferromagnet in 158 of 184, missed measured ordered moments by 0.3 μB on average, and gave an order to 10 of 11 that really have none. Its competing phases and elements may have used one too. Put on one zero, their energies agreed within 0.13 meV per atom in nine of ten, but about one magnetic run in fifty ended in another state."}, "notes": ["The moments are spins alone, and a site's is that within a sphere whose radius is about 0.4 of its atom's shortest bond.", "A label such as Cr1 counts that element's sites, in the structure's order.", "In our tests on oxides, the gap in r²SCAN with a U missed measured ones by 0.5 eV on average, and was about as often too wide as too narrow."], "caution": "Some of these results are doubtful; see the notes after them.", "values": {"magnetic_order": "ferromagnetic", "kind_of_order_is_decided_in_this_method": false, "net_moment_μB_per_formula_unit": 3.0, "magnetisation_T": 0.19, "site_moments_μB": {"Cr1": 2.51, "Cr2": 2.43}, "list_of_orders": [{"order": "spins opposed in none of the Cr1–Cr2 pairs at 4.51 Å and 2/3 at 7.07 Å", "energy_meV_per_magnetic_atom": 0.0}, {"order": "parallel spins", "energy_meV_per_magnetic_atom": 0}, {"order": "spins opposed in half of the Cr1–Cr2 pairs at 4.51 Å and half at 7.07 Å", "energy_meV_per_magnetic_atom": 0.8}, {"order": "spins opposed in all of the Cr1–Cr2 pairs at 4.51 Å and all at 7.07 Å", "energy_meV_per_magnetic_atom": 1.6}]}, "structure": {"cell": {"a": 11.969, "c": 9.011}, "sites": [["Sr", "18f", 0.0391, 0.4722, 0.3049], ["Cr", "3a", 0, 0, 0], ["Cr", "3b", 0, 0, 0.5], ["B", "18f", 0.054, 0.1845, 0.232], ["O", "18f", 0.0101, 0.2639, 0.1842], ["O", "18f", 0.0257, 0.8801, 0.1374], ["O", "18f", 0.0482, 0.1578, 0.3824]], "relaxed_in": "r²SCAN+U (U = 1 eV on Cr)", "starting_structure": "a guess, made by putting other elements into another crystal's structure, and relaxing or resizing it with learned potentials"}, "ground_state": {"method": "r²SCAN+U", "program": "dft", "energy_above_hull_meV_per_atom": 0}, "notes_on_the_results": {"notes": ["By their coarse meshes of k-points, the list's energies can be several meV off.", "The magnetic order is undecided, since the lowest states are too close to rank with confidence. One of them has opposed spins and no net moment, and the values are for another.", "This is the lowest state found from six collinear starts. The list's distances and energies, per Cr, are from rougher runs with fewer k-points, on the structure relaxed from parallel spins. With the full k-points, and relaxed only where that promised a gain, the best other state lies within 0.1 meV per Cr of it. In the rougher runs, an opposed order at +0.8 meV per Cr has a gap in r²SCAN+U that is 0.12 eV wider than parallel spins'. The list leaves out further states, from +1.6 up."]}}